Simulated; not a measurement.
{"formula": "HfTi4S8", "space_group": "R-3m", "property": "band gap", "method": {"name": "HSE06, without phonons or spin–orbit coupling", "program": "dft", "known_error": "In our tests HSE06 left no gap in two magnets that are measured to have one of about 1 eV or more."}, "notes": ["The calculation keeps the crystal's symmetry, so it could miss a gap that needs orbitals or charges to order, or atoms to pair."], "caution": "Some of these results are doubtful; see the notes after them.", "structure": {"cell": {"a": 6.898, "c": 17.717}, "sites": [["Hf", "3a", 0, 0, 0], ["Ti", "3b", 0, 0, 0.5], ["Ti", "9d", 0.5, 0, 0.5], ["S", "6c", 0, 0, 0.2442], ["S", "18h", 0.1641, 0.8359, 0.5822]], "relaxed_in": "r²SCAN", "starting_structure": "a calculated one from the Alexandria database"}, "values": {"band_gap_eV": 0.0, "sizes_of_the_largest_moments_within_atomic_spheres_μB": {"Ti": 0.63}}, "ground_state": {"method": "r²SCAN", "program": "dft", "energy_above_hull_meV_per_atom": 36, "band_gap_eV": 0.0, "band_gap_with_spin_orbit_eV": 0.0, "magnetic_order": "ferrimagnetic", "kind_of_order_is_decided_in_this_method": false}, "notes_on_the_results": {"notes": ["It isn't counted as a half-metal in HSE06: the majority spin has a gap of 0.57 eV, but the Fermi level lies at or beyond its lower edge.", "HSE06's state is the lower of two that were found with the d or f orbitals filled differently, by 12 meV per atom.", "HSE06's run for the gap ends with other moments than the ground state's: the net moment per formula unit goes from 0.88 to 1.90 μB and the moment on one Ti goes from 0.14 to 0.60 μB.", "The remaining notes are on the crystal's structure and ground state.", "The magnetic order is undecided, since the lowest states are too close to rank with confidence. DFT often gives a metal weak moments that the real one lacks, so this one's may not be real."]}, "run_times": {"this_property": ["HSE06 single point with band energies (13 atoms, 4×4×4 k-mesh, bands at 3 k-points, spin-polarised): 7.5 min on 16 vCPUs (AMD EPYC).", "PBEsol+U single point (13 atoms, 16 k-points, spin-polarised): 5 s on 4 vCPUs (AMD EPYC 9R45).", "PBEsol+U search for the lowest filling of the orbitals (13 atoms, 16 k-points, spin-polarised, light settings): 82 s on 4 vCPUs (AMD EPYC 9R45).", "PBEsol+U single point, 5 runs (13 atoms, 16 k-points, spin-polarised): 7 to 16 s each on 4 vCPUs (Intel Xeon), summing to 57 s.", "HSE06 single point with band energies (13 atoms, 4×4×4 k-mesh, bands at 3 k-points, spin-polarised): 1.8 min on 16 vCPUs (AMD EPYC).", "Together these used 2.7 vCPU-hours."]}}